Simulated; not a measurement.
{"formula": "MnPd3", "space_group": "Pm-3m", "property": "plasma frequency and Fermi velocity", "method": {"name": "r²SCAN", "program": "The DFT code and BoltzTraP2 26.3.1", "known_error": "In our tests on 28 metals, its plasma frequencies missed the measured ones by 13% in the median and were mostly too high, most of all in the magnets Fe and FeSn, at 1.7 and 2.6 times the measured."}, "notes": ["The sums over the Fermi surface are at 300 K, without spin–orbit coupling, averaged over magnetic domains. The plasma frequency is Drude's, unscreened. All electrons are taken to have one mean free path λ, which isn't calculated. Correlations that make electrons heavier are left out.", "These are the figures of the magnetic order that is given, and can change much with that order.", "The remaining notes are on the crystal's structure and ground state.", "r²SCAN can give a metal moments that are too large, or that the real one lacks, and can choose the wrong order."], "caution": "Some of these results are doubtful; see the notes after them.", "structure": {"cell": {"a": 3.901}, "sites": [["Mn", "1a", 0, 0, 0], ["Pd", "3c", 0, 0.5, 0.5]], "relaxed_in": "r²SCAN", "starting_structure": "a calculated one from the Open Quantum Materials Database"}, "values": {"plasma_frequency_eV": 4.12, "rms_fermi_velocity_1e5_m_per_s": 3.51, "resistivity_times_mean_free_path_1e-16_ohm_m2": 12.8}, "ground_state": {"method": "r²SCAN", "program": "dft", "energy_above_hull_meV_per_atom": 0, "magnetic_order": "antiferromagnetic", "kind_of_order_is_decided_in_this_method": false}, "notes_on_the_results": {"notes": ["A check of the slopes at some points suggests that the interpolation makes the plasma frequency about 4% too low.", "The remaining notes are on the crystal's structure and ground state.", "The magnetic order is undecided, since the lowest states are too close to rank with confidence."]}, "run_times": {"this_property": ["r²SCAN single point with band energies, 76 runs (16 atoms, 864 k-points, spin-polarised): from 39 s to 1.9 min (both of those: bands at 282 k-points) on 16 vCPUs, summing to 74 min.", "BoltzTraP2, band interpolation and Boltzmann transport, 5 runs (16 atoms, 24 bands): from 7 s (44 irreducible k-points) to 28 s (1,467 irreducible k-points) on 4 vCPUs (Intel Xeon), summing to 69 s.", "BoltzTraP2, band interpolation and Boltzmann transport, 2 runs (16 atoms, 24 bands): 85 s (3,900 irreducible k-points) and 12 min (10,710 irreducible k-points) on 32 vCPUs.", "Together these used 27 vCPU-hours."]}}